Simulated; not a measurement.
{"material": "amorphous B₅₃Al₃₅Zn₁₂ oxide", "family": "silicate glasses and oxynitrides", "design": {"base": "B", "second": "Al", "second_percent": 35, "third": "Zn", "third_percent": 12, "fourth": null, "fourth_percent": 0, "nitrogen": 0}, "nominal_atomic_percent": {"Al": 14.34, "B": 21.72, "O": 59.02, "Zn": 4.92}, "method": "One cell of this glass, which learned potentials quenched from the melt and DFT then relaxed. One cell's values scatter about the glass's. Springs kept the hot anions from pairing. So fast a quench leaves more disorder than a real glass has, and the composition may really crystallise or unmix. VASP then calculated the cells in r²SCAN+rVV10 at one k-point, without spin. A cell counts as relaxed if no force is over 0.15 eV/Å. A learned potential proposes how the ions follow a strain or a field, and directions in which it slides are pinned. That can leave one cell's modulus a fifth too high. The moduli are Voigt's averages, an upper bound. Neighbours are counted within 1.32 times the cation's usual distance to its three nearest anions, and their means are over the cations. The mean bond length averages each kind of bond's median. The formation energy is from the elements' crystals and molecules, whose runs had their own cutoff and k-meshes, with no correction. The electrons' responses are plain r²SCAN's. The spectrum is of independent electrons on a finer mesh, with the empty bands raised by HSE06's shift. Tauc's line is fitted where α is 30,000 to 200,000 per cm, and no gap is given where it ends well below the cells' lowest transitions. The index is at 633 nm, from ε∞ in a finite field, with that spectrum's dispersion.", "check_against_measurements": {"summary": "Against measurements on dense films and bulk glasses of oxides and oxynitrides, this method's mean error, and its root-mean-square error in a change, were: density 1% low and 5% (45 cases); Young's modulus 18% low and 21% (29 cases); index 1% high and 3% (34 cases); dielectric constant κ 3% low and 37% (76 cases); Tauc gap 13% low and 23% (31 cases, and 1 with no value). Over amorphous materials of all sorts, they were 1% high and 2% for 50 bond lengths, and 1% high and 13% for 53 coordination numbers. No formation energy or thermal conductivity was compared.", "properties": {"density": {"bar": "met", "least_change_taken_as_resolved": "12%"}, "Young's modulus": {"bar": "missed, with an error in a change of 21% (23% among films), against a bar of 11% and 64% for predicting no change", "least_change_taken_as_resolved": "26%"}, "refractive index": {"bar": "missed, with an error in a change of 4.1% among films, against a bar of 3.5% and 19% for predicting no change", "least_change_taken_as_resolved": "7%"}, "dielectric constant κ": {"bar": "missed, with an error in a change of 37% (45% among films), against a bar of 15% and 90% for predicting no change", "least_change_taken_as_resolved": "57%"}, "Tauc gap": {"bar": "missed, with an error in a change of 23%, against a bar of 9% and 39% for predicting no change", "least_change_taken_as_resolved": "26%"}, "mean bond length": {"bar": "missed, with an error in a change of 2.7% among films, against a bar of 2% and 22% for predicting no change", "least_change_taken_as_resolved": "4%"}, "mean coordination number": {"bar": "missed, with an error in a change of 13% (15% among films), against a bar of 10% and 69% for predicting no change", "least_change_taken_as_resolved": "17%"}}}, "atoms_in_the_cell": {"Al": 14, "B": 22, "O": 59, "Zn": 5}, "density_g_per_cm3": 2.629, "youngs_modulus_gpa": 63.612, "mean_coordination": 3.683, "mean_bond_length_angstrom": 1.647, "formation_energy_ev_per_atom": -2.643, "static_dielectric_constant": 5.615, "refractive_index": 1.568, "tauc_gap_ev": 6.193, "bulk_modulus_gpa": 54.586, "shear_modulus_gpa": 24.358, "electronic_dielectric_constant": 2.425, "hse06_gap_between_levels_at_gamma_ev": 5.838, "failures": [], "structure_from_the_learned_potential": {"cubic_cell_side_angstrom": 10.623, "positions_angstrom": {"Al": [[7.65, 10.472, 3.558], [1.674, 5.948, 4.459], [7.971, 6.777, 6.692], [10.274, 0.963, 4.468], [4.188, 3.4, 5.108], [5.175, 6.748, 5.239], [4.575, 10.471, 1.953], [0.383, 3.729, 3.217], [1.701, 3.581, 8.567], [9.549, 2.945, 6.783], [10.606, 7.916, 0.063], [6.079, 8.304, 2.985], [1.41, 9.239, 8.751], [2.989, 4.819, 1.754]], "B": [[4.093, 9.728, 9.752], [4.967, 10.413, 7.78], [6.065, 5.172, 3.692], [1.135, 3.277, 0.403], [5.926, 9.689, 5.5], [8.375, 8.359, 1.994], [9.423, 10.411, 9.859], [4.528, 2.721, 2.417], [8.469, 6.451, 9.3], [1.783, 7.389, 2.14], [1.786, 6.585, 8.467], [1.094, 9.875, 5.825], [8.303, 4.402, 2.704], [7.736, 2.647, 9.1], [2.033, 10.577, 3.595], [8.614, 5.768, 0.543], [8.195, 8.85, 8.47], [9.569, 5.319, 5.257], [4.086, 7.4, 1.349], [2.488, 6.992, 6.354], [4.219, 2.237, 7.676], [1.368, 3.184, 5.72]], "O": [[2.508, 3.889, 5.569], [3.383, 6.702, 5.312], [4.795, 10.23, 0.184], [5.544, 8.596, 4.761], [3.265, 2.845, 8.392], [4.896, 9.368, 8.643], [5.179, 4.821, 4.703], [9.232, 3.557, 3.102], [7.565, 5.687, 10.265], [9.422, 1.395, 6.008], [4.749, 2.564, 6.507], [4.314, 2.406, 3.711], [1.208, 6.883, 5.938], [4.766, 1.062, 8.331], [7.122, 10.348, 5.246], [9.209, 0.689, 0.147], [8.265, 8.551, 7.151], [0.066, 5.091, 4.504], [0.592, 2.828, 1.616], [5.142, 10.208, 6.469], [9.612, 6.387, 10.391], [1.163, 7.329, 3.349], [1.591, 5.291, 8.51], [8.704, 2.769, 8.306], [10.406, 9.77, 5.256], [7.017, 4.36, 3.188], [4.548, 6.945, 0.197], [8.962, 0.89, 3.286], [9.519, 8.457, 1.363], [2.11, 10.214, 4.975], [6.299, 6.626, 6.506], [8.964, 4.351, 5.96], [9.051, 6.613, 5.254], [0.716, 2.551, 4.641], [6.173, 10.175, 2.719], [4.488, 4.009, 1.936], [4.527, 8.446, 2.094], [8.718, 5.419, 1.816], [7.925, 7.894, 9.414], [4.747, 1.665, 1.544], [8.461, 10.167, 8.81], [1.241, 9.803, 7.15], [8.289, 8.743, 3.367], [7.154, 7.947, 1.538], [5.97, 6.548, 3.531], [2.806, 7.176, 7.665], [1.418, 7.969, 1.032], [1.926, 4.697, 3.14], [8.718, 6.029, 8.069], [0.764, 2.781, 9.822], [0.801, 0.404, 3.174], [3.085, 10.488, 2.815], [2.768, 9.732, 9.665], [1.014, 7.534, 9.119], [0.742, 3.117, 6.979], [3.048, 6.637, 1.998], [10.541, 9.556, 9.769], [6.754, 2.554, 9.858], [2.09, 4.255, 0.411]], "Zn": [[6.315, 7.344, 10.499], [5.199, 1.56, 10.314], [10.081, 8.044, 4.25], [10.227, 1.094, 1.663], [8.723, 10.334, 6.488]]}}, "structure_relaxed_by_dft": {"cubic_cell_side_angstrom": 10.601, "positions_angstrom": {"Al": [[7.609, 10.464, 3.559], [1.664, 5.999, 4.433], [7.94, 6.754, 6.666], [10.226, 0.974, 4.453], [4.218, 3.357, 5.125], [5.155, 6.701, 5.211], [4.553, 10.435, 1.953], [0.427, 3.718, 3.245], [1.713, 3.559, 8.54], [9.523, 2.94, 6.804], [10.586, 7.931, 0.05], [6.064, 8.274, 2.976], [1.408, 9.237, 8.724], [2.998, 4.823, 1.772]], "B": [[4.112, 9.671, 9.732], [4.969, 10.358, 7.767], [6.048, 5.134, 3.666], [1.156, 3.276, 0.423], [5.892, 9.649, 5.486], [8.343, 8.36, 1.964], [9.392, 10.418, 9.816], [4.526, 2.695, 2.428], [8.459, 6.457, 9.276], [1.756, 7.409, 2.112], [1.786, 6.566, 8.445], [1.076, 9.855, 5.807], [8.308, 4.389, 2.71], [7.743, 2.65, 9.138], [2.001, 10.534, 3.558], [8.601, 5.757, 0.538], [8.143, 8.842, 8.438], [9.565, 5.303, 5.27], [4.052, 7.404, 1.319], [2.475, 7.013, 6.326], [4.251, 2.227, 7.676], [1.387, 3.122, 5.734]], "O": [[2.55, 3.776, 5.605], [3.355, 6.67, 5.273], [4.801, 10.177, 0.194], [5.532, 8.546, 4.747], [3.276, 2.813, 8.385], [4.94, 9.311, 8.636], [5.166, 4.794, 4.687], [9.257, 3.575, 3.126], [7.554, 5.679, 10.232], [9.387, 1.407, 6.0], [4.828, 2.571, 6.532], [4.334, 2.363, 3.724], [1.192, 6.977, 5.899], [4.786, 1.032, 8.327], [7.09, 10.317, 5.245], [9.181, 0.724, 0.124], [8.204, 8.531, 7.121], [0.112, 5.071, 4.558], [0.625, 2.822, 1.642], [5.088, 10.152, 6.449], [9.602, 6.396, 10.376], [1.11, 7.329, 3.308], [1.582, 5.27, 8.47], [8.712, 2.782, 8.343], [10.357, 9.759, 5.243], [7.017, 4.328, 3.183], [4.495, 6.969, 0.15], [8.914, 0.904, 3.272], [9.489, 8.478, 1.337], [2.089, 10.171, 4.94], [6.272, 6.575, 6.484], [8.947, 4.345, 5.977], [9.023, 6.594, 5.23], [0.731, 2.512, 4.637], [6.139, 10.153, 2.725], [4.489, 4.0, 1.966], [4.51, 8.422, 2.091], [8.707, 5.402, 1.807], [7.891, 7.89, 9.392], [4.725, 1.651, 1.537], [8.421, 10.163, 8.77], [1.224, 9.812, 7.132], [8.244, 8.731, 3.348], [7.123, 7.932, 1.514], [5.944, 6.514, 3.497], [2.812, 7.154, 7.637], [1.42, 8.033, 1.018], [1.951, 4.707, 3.169], [8.725, 6.045, 8.043], [0.792, 2.769, 9.819], [0.761, 0.38, 3.149], [3.046, 10.449, 2.769], [2.788, 9.709, 9.609], [1.02, 7.527, 9.096], [0.738, 3.083, 6.986], [3.011, 6.639, 1.972], [10.505, 9.555, 9.717], [6.749, 2.559, 9.882], [2.09, 4.28, 0.431]], "Zn": [[6.279, 7.334, 10.45], [5.218, 1.516, 10.298], [10.023, 8.044, 4.239], [10.198, 1.104, 1.65], [8.693, 10.324, 6.482]]}}, "run_times": ["melt and quench on the learned potential PET-MAD-S 1.6 (with VASP's single points, to correct its pressure), 6 runs (100 atoms): 5,020 to 5,457 s each on 4 vCPUs (Intel Xeon).", "r²SCAN+rVV10 relaxation in VASP, 6 runs (100 atoms): 529 to 2,251 s each on 16 vCPUs (AMD EPYC).", "r²SCAN response to a field in VASP, 4 runs (100 atoms): 1,202 to 1,874 s each on 16 vCPUs (AMD EPYC).", "r²SCAN+rVV10 force constants in VASP, 4 runs (100 atoms): 728 to 1,539 s each on 16 vCPUs (AMD EPYC, Intel Xeon).", "r²SCAN+rVV10 elastic constants in VASP, 6 runs (100 atoms): 1,162 to 1,714 s each on 16 vCPUs (AMD EPYC, Intel Xeon).", "HSE06 levels in VASP, 4 runs (100 atoms): 119 to 166 s each on 16 vCPUs (AMD EPYC).", "r²SCAN optical spectrum in VASP, 4 runs (100 atoms): 391 to 638 s each on 16 vCPUs (AMD EPYC, Intel Xeon)."]}